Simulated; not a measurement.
{"formula": "Bi2CuIrO8", "space_group": "Cmmm", "property": "electric field gradients and quadrupole couplings", "method": {"name": "r²SCAN+U (U = 3 eV on Cu)", "program": "dft", "known_error": "These runs use the DFT code's usual PAW data, as the ground state did."}, "notes": ["Spin–orbit coupling is left out, which can move the gradients at and beside Bi and Ir. In our tests it moved some heavy elements' by next to nothing, and Bi's in Bi₂Se₃ by over half.", "The gradients are those of the magnetic state, whose order, uneven filling of the orbitals or slight distortion can give a site a gradient or an asymmetry that the structure's symmetry forbids. Where it makes a site's atoms differ, the largest is given. An NQR line leaves out the hyperfine field of that order, which would split it.", "The gradient at Ir depends on how its open d shell is filled, which spin–orbit coupling, left out here, can change. In our tests on four salts of Fe with nearly degenerate d orbitals, the splittings were mostly 1.6 to 3 times too large.", "The remaining notes are on the crystal's structure and ground state.", "The magnetic orders were compared without spin–orbit coupling, which is strong on Ir, and can change which is lowest.", "r²SCAN+U can choose the wrong magnetic order, or give one to a crystal that really has none."], "caution": "Some of these results are doubtful; see the notes after them.", "values": {"sites": {"Bi": {"Vzz_1e21_V_per_m2": 20.8, "asymmetry": 0.82, "Vzz_axis": "along a", "isotope": "209Bi", "quadrupole_coupling_size_MHz": 212, "highest_NQR_line_MHz": 33.3}, "Cu": {"Vzz_1e21_V_per_m2": 17.5, "asymmetry": 0.54, "isotope": "63Cu", "quadrupole_coupling_size_MHz": 92.9, "highest_NQR_line_MHz": 48.6}, "Ir": {"Vzz_1e21_V_per_m2": -16.7, "asymmetry": 0.6, "isotope": "191Ir", "quadrupole_coupling_size_MHz": 330, "highest_NQR_line_MHz": 175}, "O1": {"Vzz_1e21_V_per_m2": -12.8, "asymmetry": 0.38, "isotope": "17O", "quadrupole_coupling_size_MHz": 7.95, "highest_NQR_line_MHz": 2.32}, "O2": {"Vzz_1e21_V_per_m2": -10.6, "asymmetry": 0.06, "isotope": "17O", "quadrupole_coupling_size_MHz": 6.55, "highest_NQR_line_MHz": 1.96}, "O3": {"Vzz_1e21_V_per_m2": -11.0, "asymmetry": 0.96, "isotope": "17O", "quadrupole_coupling_size_MHz": 6.81, "highest_NQR_line_MHz": 1.82}}}, "structure": {"cell": {"a": 6.562, "b": 6.659, "c": 6.803}, "sites": [["Bi", "4k", 0, 0, 0.2449], ["Cu", "2b", 0.5, 0, 0], ["Ir", "2c", 0.5, 0, 0.5], ["O", "4g", 0.2065, 0, 0], ["O", "4h", 0.2087, 0, 0.5], ["O", "8n", 0, 0.3187, 0.2687]], "relaxed_in": "r²SCAN+U (U = 3 eV on Cu)", "starting_structure": "a calculated one from the Alexandria database"}, "ground_state": {"method": "r²SCAN+U", "program": "dft", "energy_above_hull_meV_per_atom": 68, "magnetic_order": "ferromagnetic", "kind_of_order_is_decided_in_this_method": false}, "notes_on_the_results": {"notes": ["The gradients are for atoms at rest. Vzz is the tensor's principal value of largest size. A coupling is the size of eQVzz/h, for the isotope's tabulated quadrupole moment Q (Stone, IAEA, INDC(NDS)-0833, 2021, and for Bi arXiv:2503.19488). A site's number counts its element's sites in the structure's order.", "By Löwdin's projections in the DFT code, Bi's p orbital along the axis of Vzz holds 0.53 electrons, and the two across it 0.55 each on average. These counts move charge from anions to cations, so they compare only between sites with like neighbours, and to about 0.03 electron. In our tests an imbalance of under 0.2 electron followed the gradient poorly.", "The gradient at Ir is less sure than the known error says.", "At Cu, Ir, O1, O2 and O3, a coarser mesh of k-points may change the gradient by up to a quarter, or by 0.04 × 10²¹ V/m² where it is small.", "Where the asymmetry is near 1, Vzz's sign and axis say little.", "The remaining notes are on the crystal's structure and ground state.", "The crystal's relaxation began in space group P-1 with 12 atoms in the primitive cell, and ended within 0.03 Å of the higher symmetry of space group Cmmm.", "The magnetic order is undecided, since the lowest states are too close to rank with confidence.", "The electrons with a U may settle in several states, and this is the lowest that a search found in this cell.", "The crystal comes out as a metal with its U, which suits insulators: a U favours moments, and an order of charges or orbitals that would open a gap can be missed."]}, "run_times": {"this_property": ["r²SCAN+U single point with electric field gradients (12 atoms, 1,200 k-points, spin-polarised): 36 s on 16 vCPUs (Intel Xeon).", "r²SCAN+U single point with electric field gradients on a coarser k-mesh as a check (12 atoms, 640 k-points, spin-polarised): 74 s on 4 vCPUs (Intel Xeon).", "r²SCAN+U single point (12 atoms, 640 k-points, spin-polarised): 42 s on 16 vCPUs (AMD EPYC).", "Together these used 26 vCPU-minutes."]}}